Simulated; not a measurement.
{"formula": "BaTiO3", "space_group": "Pm-3m", "property": "core-level binding energy in X-ray photoemission", "of": {"line": "O 1s"}, "method": {"name": "HSE06 without the valence electrons' spin–orbit coupling, with a core electron taken out of one atom in a supercell of 80 atoms, and the valence electrons relaxed (ΔSCF)", "program": "dft", "known_error": "In our tests without moments, this calculation in HSE06 missed 25 measured lines of B to Ti by 0.45 eV on average, mostly on the low side."}, "notes": ["The hole leaves the supercell charged. The DFT code adds 0.34 eV for its periodic images, with the electrons' permittivity of 6.0 that it gives in r²SCAN.", "Counted from the valence band's top, an energy tells as much of that top as of the atom's charge, and a spectrum that is counted from the Fermi level would lie higher.", "The energies are the calculation's own, with no measured line to set their scale. In the supercell, the DFT code's search for a lower state of the electrons was off. Satellites, vibrations and surfaces are left out.", "The remaining notes are on the crystal's structure and ground state.", "A measured crystal that otherwise matches it is reported with a distortion to a lower symmetry, which the calculated one lacks.", "The crystal lies 9 meV per atom above another structure of this formula, a measured one (COD 9016624) in space group R3m.", "A real form can lie above another if it is made at high pressure or temperature. DFT can also misrank two forms, as r²SCAN puts rutile above anatase, and hcp Co above bcc.", "The gap in r²SCAN is typically 20 to 30% too narrow, by our tests."], "structure": {"cell": {"a": 3.994}, "sites": [["Ba", "1a", 0, 0, 0], ["Ti", "1b", 0.5, 0.5, 0.5], ["O", "3c", 0, 0.5, 0.5]], "relaxed_in": "r²SCAN", "starting_structure": "a calculated one from the Materials Project"}, "values": {"binding_energy_from_the_valence_band_top_eV": 526.12, "counted_from": "the valence band's top"}, "ground_state": {"method": "r²SCAN", "program": "dft", "energy_above_hull_meV_per_atom": 9, "magnetic_order": "none"}, "notes_on_the_results": {"notes": ["The same calculation in plain r²SCAN gives 527.46 eV. Part of that difference is the core's own, and alike in all of the element's crystals."]}, "run_times": {"this_property": ["HSE06 single point (5 atoms, 128 k-points): 7 s on 16 vCPUs (AMD EPYC).", "r²SCAN DFPT permittivity and Born charges with their ground state (5 atoms, 250 k-points, 250-point k-mesh for the density and further k-points of its own for the field's response): 7 s on 4 vCPUs (AMD EPYC).", "pydefect, image-charge correction: 1 s on 4 vCPUs (AMD EPYC).", "HSE06 ΔSCF core-level binding energy from a ground state and a spin-polarised core-hole run (80 atoms, 2×2×2 k-mesh): 21 min on 32 vCPUs (AMD EPYC).", "r²SCAN single point (5 atoms, 128 k-points): 3 s on 4 vCPUs (AMD EPYC).", "r²SCAN ΔSCF core-level binding energy from a ground state and a spin-polarised core-hole run (80 atoms, 2×2×2 k-mesh): 59 s on 16 vCPUs (AMD EPYC).", "Together these used 11 vCPU-hours."]}}